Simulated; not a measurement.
{"material": "amorphous Nb₀.₈Ba₀.₂O₁.₆N₀.₄ on 4H-SiC", "family": "amorphous insulators on GaN and silicon carbide", "design": {"channel": "4H-SiC", "host": "Nb", "guest": "Ba", "share": 0.2, "nitrogen": 0.2}, "what": "one periodic stack of amorphous Nb₀.₈Ba₀.₂O₁.₆N₀.₄ and 4H-SiC(0001), with two interfaces", "formula": "Ba6Nb24C120H24N14O57Si120", "method": "Quenched from the melt with the learned potential PET-MAD, and partly relaxed in r²SCAN with the channel's inner planes held. The barriers use this stack's line-up, HSE06 edges for the channel, and dielectric-dependent PBE0 edges for the vibrating glass. The channel is two mirrored halves, whose backs are capped with hydrogen and face each other across a gap.", "check_against_measurements": {"summary": "Barriers for holes were compared with 18 photoemission values from three groups, mostly of simple oxides on GaN. A change of insulator within one group's values was 0.63 eV off, against 1.03 eV for predicting no change, but among the metal oxides alone it was hardly better than predicting no change. Barriers for electrons failed the same check (1.6 eV off, no better than no change), and oxynitrides, the interface's own dipole and the other properties are unchecked.", "properties": {"barrier for holes": {"bar": "missed, with an error in a change of 0.63 eV, where 0.5 was allowed and predicting no change gives 1.03", "least_change_taken_as_resolved": "0.65 eV"}}, "failed": {"barrier for electrons": "an error in a change of 1.63 eV, against a bar of 0.50 and 1.60 for predicting no change"}}, "known_limit": "Against 12 measured cases on GaN and SiC, ten of this method's conduction edges were within about 0.8 eV, as often high as low. MgO's was about 3 eV too low, and that of an oxide of Al and Ti 1.5 eV too high. So a change in the barrier for electrons between insulators was no better than predicting none.", "caveats": ["By our own rule, a cell is partly crystallised if its cations' strongest Bragg peak is over half a perfect crystal's. Glassy ones have 0.15 to 0.4 of it, and some lie between.", "The hybrid's gaps of these glasses can miss those of real films by about 2 eV either way. Silica's is 9.9 eV against a measured 8.9 (Afanas'ev and Stesmans, 2000), and MgO's barriers on GaN are 2.3 eV for holes and 0.1 for electrons, against a measured 1.2 and 2.8 (Supardan and colleagues, 2019)."], "quench_ps": 13.8, "partly_crystallised": false, "strongest_bragg_peak_of_the_cations": 0.215, "barriers_ev": {"electrons": -0.715, "holes": 1.765}, "r2scan_gap_at_one_k_point_ev": 1.399, "largest_force_left_ev_angstrom": 0.078, "structure_from_learned_potential": {"lattice_angstrom": [[9.228, 5.328, 0.0], [-9.228, 5.328, 0.0], [0.0, 0.0, 47.438]], "sites_fractional": [["Si", 0.0034, 0.5042, 0.5772], ["Si", 0.1653, 0.8326, 0.5794], ["Si", 0.0004, 0.0003, 0.5781], ["Si", 0.1702, 0.3318, 0.5795], ["Si", 0.333, 0.6672, 0.5796], ["Si", 0.3323, 0.1654, 0.579], ["Si", 0.4999, 0.501, 0.5765], ["Si", 0.6694, 0.8338, 0.5768], ["Si", 0.5014, 0.0003, 0.5771], ["Si", 0.6709, 0.3336, 0.5776], ["Si", 0.8329, 0.6659, 0.5766], ["Si", 0.8338, 0.1641, 0.5777], ["C", 0.1679, 0.668, 0.5643], ["C", 0.3341, 0.0006, 0.5651], ["C", 0.1675, 0.1658, 0.5648], ["C", 0.3323, 0.499, 0.5649], ["C", 0.502, 0.8338, 0.5648], ["C", 0.5014, 0.3321, 0.5655], ["C", 0.6674, 0.6668, 0.5635], ["C", 0.8351, 0.0001, 0.5639], ["C", 0.6687, 0.1673, 0.5641], ["C", 0.8343, 0.5001, 0.5639], ["C", 0.9989, 0.8335, 0.5648], ["C", 0.0024, 0.3337, 0.5661], ["Si", 0.1671, 0.6671, 0.525], ["Si", 0.3331, 1.0, 0.5252], ["Si", 0.1668, 0.1665, 0.525], ["Si", 0.3324, 0.4997, 0.5251], ["Si", 0.5, 0.8332, 0.5249], ["Si", 0.4999, 0.3326, 0.5251], ["Si", 0.6668, 0.667, 0.5242], ["Si", 0.8337, 0.0, 0.5245], ["Si", 0.667, 0.1667, 0.5245], ["Si", 0.8335, 0.5001, 0.5244], ["Si", 0.9999, 0.8335, 0.525], ["Si", 0.001, 0.3336, 0.5253], ["C", 0.1667, 0.5, 0.5115], ["C", 0.3333, 0.8333, 0.5115], ["C", 0.1667, 1.0, 0.5115], ["C", 0.3333, 0.3333, 0.5115], ["C", 0.5, 0.6667, 0.5115], ["C", 0.5, 0.1667, 0.5115], ["C", 0.6667, 0.5, 0.5115], ["C", 0.8333, 0.8333, 0.5115], ["C", 0.6667, 1.0, 0.5115], ["C", 0.8333, 0.3333, 0.5115], ["C", 0.0, 0.6667, 0.5115], ["C", 0.0, 0.1667, 0.5115], ["Si", 0.1667, 0.5, 0.4715], ["Si", 0.3333, 0.8333, 0.4715], ["Si", 0.1667, 1.0, 0.4715], ["Si", 0.3333, 0.3333, 0.4715], ["Si", 0.5, 0.6667, 0.4715], ["Si", 0.5, 0.1667, 0.4715], ["Si", 0.6667, 0.5, 0.4715], ["Si", 0.8333, 0.8333, 0.4715], ["Si", 0.6667, 1.0, 0.4715], ["Si", 0.8333, 0.3333, 0.4715], ["Si", 0.0, 0.6667, 0.4715], ["Si", 0.0, 0.1667, 0.4715], ["C", 0.1667, 0.6667, 0.4582], ["C", 0.3333, 0.0, 0.4582], ["C", 0.1667, 0.1667, 0.4582], ["C", 0.3333, 0.5, 0.4582], ["C", 0.5, 0.8333, 0.4582], ["C", 0.5, 0.3333, 0.4582], ["C", 0.6667, 0.6667, 0.4582], ["C", 0.8333, 0.0, 0.4582], ["C", 0.6667, 0.1667, 0.4582], ["C", 0.8333, 0.5, 0.4582], ["C", 0.0, 0.8333, 0.4582], ["C", 0.0, 0.3333, 0.4582], ["Si", 0.1667, 0.6667, 0.4184], ["Si", 0.3333, 0.0, 0.4184], ["Si", 0.1667, 0.1667, 0.4184], ["Si", 0.3333, 0.5, 0.4184], ["Si", 0.5, 0.8333, 0.4184], ["Si", 0.5, 0.3333, 0.4184], ["Si", 0.6667, 0.6667, 0.4184], ["Si", 0.8333, 0.0, 0.4184], ["Si", 0.6667, 0.1667, 0.4184], ["Si", 0.8333, 0.5, 0.4184], ["Si", 0.0, 0.8333, 0.4184], ["Si", 0.0, 0.3333, 0.4184], ["C", 1.0, 0.5, 0.4053], ["C", 0.1667, 0.8333, 0.4053], ["C", 0.0, 0.0, 0.4053], ["C", 0.1667, 0.3333, 0.4053], ["C", 0.3333, 0.6667, 0.4053], ["C", 0.3333, 0.1667, 0.4053], ["C", 0.5, 0.5, 0.4053], ["C", 0.6667, 0.8333, 0.4053], ["C", 0.5, 1.0, 0.4053], ["C", 0.6667, 0.3333, 0.4053], ["C", 0.8333, 0.6667, 0.4053], ["C", 0.8333, 0.1667, 0.4053], ["Si", 1.0, 0.5, 0.3654], ["Si", 0.1667, 0.8333, 0.3654], ["Si", 0.0, 0.0, 0.3654], ["Si", 0.1667, 0.3333, 0.3654], ["Si", 0.3333, 0.6667, 0.3654], ["Si", 0.3333, 0.1667, 0.3654], ["Si", 0.5, 0.5, 0.3654], ["Si", 0.6667, 0.8333, 0.3654], ["Si", 0.5, 1.0, 0.3654], ["Si", 0.6667, 0.3333, 0.3654], ["Si", 0.8333, 0.6667, 0.3654], ["Si", 0.8333, 0.1667, 0.3654], ["C", 0.1667, 0.6667, 0.3521], ["C", 0.3333, 0.0, 0.3521], ["C", 0.1667, 0.1667, 0.3521], ["C", 0.3333, 0.5, 0.3521], ["C", 0.5, 0.8333, 0.3521], ["C", 0.5, 0.3333, 0.3521], ["C", 0.6667, 0.6667, 0.3521], ["C", 0.8333, 0.0, 0.3521], ["C", 0.6667, 0.1667, 0.3521], ["C", 0.8333, 0.5, 0.3521], ["C", 0.0, 0.8333, 0.3521], ["C", 0.0, 0.3333, 0.3521], ["H", 0.1667, 0.6667, 0.3295], ["H", 0.3333, 0.0, 0.3295], ["H", 0.1667, 0.1667, 0.3295], ["H", 0.3333, 0.5, 0.3295], ["H", 0.5, 0.8333, 0.3295], ["H", 0.5, 0.3333, 0.3295], ["H", 0.6667, 0.6667, 0.3295], ["H", 0.8333, 0.0, 0.3295], ["H", 0.6667, 0.1667, 0.3295], ["H", 0.8333, 0.5, 0.3295], ["H", 0.0, 0.8333, 0.3295], ["H", 0.0, 0.3333, 0.3295], ["Si", 0.9972, 0.5017, 0.0002], ["Si", 0.1696, 0.8386, 0.9999], ["Si", 0.0043, 0.0042, 0.999], ["Si", 0.1678, 0.336, 0.0006], ["Si", 0.3318, 0.6675, 0.0007], ["Si", 0.3385, 0.176, 0.9975], ["Si", 0.5036, 0.5075, 0.0011], ["Si", 0.6679, 0.8409, 0.9992], ["Si", 0.4989, 0.0005, 0.9992], ["Si", 0.6695, 0.3393, 0.0008], ["Si", 0.8332, 0.67, 0.9986], ["Si", 0.8372, 0.1703, 0.0015], ["C", 0.1658, 0.6691, 0.013], ["C", 0.3359, 0.0068, 0.0121], ["C", 0.1708, 0.1704, 0.0126], ["C", 0.334, 0.5026, 0.0131], ["C", 0.499, 0.8352, 0.0132], ["C", 0.5025, 0.3386, 0.0134], ["C", 0.6685, 0.6742, 0.0129], ["C", 0.8364, 0.0032, 0.0132], ["C", 0.6674, 0.1683, 0.0122], ["C", 0.8337, 0.5038, 0.0138], ["C", 0.0023, 0.8367, 0.0124], ["C", 0.0017, 0.3369, 0.0138], ["Si", 0.1662, 0.6671, 0.053], ["Si", 0.3337, 0.0017, 0.0525], ["Si", 0.1677, 0.167, 0.0526], ["Si", 0.3335, 0.5004, 0.0532], ["Si", 0.4998, 0.8336, 0.053], ["Si", 0.5002, 0.3339, 0.053], ["Si", 0.6673, 0.6683, 0.0528], ["Si", 0.834, 0.0002, 0.053], ["Si", 0.6665, 0.1667, 0.0529], ["Si", 0.8333, 0.5009, 0.0531], ["Si", 0.0004, 0.8339, 0.0525], ["Si", 0.0002, 0.3338, 0.0534], ["C", 0.1667, 0.5, 0.0662], ["C", 0.3333, 0.8333, 0.0662], ["C", 0.1667, 1.0, 0.0662], ["C", 0.3333, 0.3333, 0.0662], ["C", 0.5, 0.6667, 0.0662], ["C", 0.5, 0.1667, 0.0662], ["C", 0.6667, 0.5, 0.0662], ["C", 0.8333, 0.8333, 0.0662], ["C", 0.6667, 1.0, 0.0662], ["C", 0.8333, 0.3333, 0.0662], ["C", 0.0, 0.6667, 0.0662], ["C", 0.0, 0.1667, 0.0662], ["Si", 0.1667, 0.5, 0.1062], ["Si", 0.3333, 0.8333, 0.1062], ["Si", 0.1667, 1.0, 0.1062], ["Si", 0.3333, 0.3333, 0.1062], ["Si", 0.5, 0.6667, 0.1062], ["Si", 0.5, 0.1667, 0.1062], ["Si", 0.6667, 0.5, 0.1062], ["Si", 0.8333, 0.8333, 0.1062], ["Si", 0.6667, 1.0, 0.1062], ["Si", 0.8333, 0.3333, 0.1062], ["Si", 0.0, 0.6667, 0.1062], ["Si", 0.0, 0.1667, 0.1062], ["C", 0.1667, 0.6667, 0.1194], ["C", 0.3333, 0.0, 0.1194], ["C", 0.1667, 0.1667, 0.1194], ["C", 0.3333, 0.5, 0.1194], ["C", 0.5, 0.8333, 0.1194], ["C", 0.5, 0.3333, 0.1194], ["C", 0.6667, 0.6667, 0.1194], ["C", 0.8333, 0.0, 0.1194], ["C", 0.6667, 0.1667, 0.1194], ["C", 0.8333, 0.5, 0.1194], ["C", 0.0, 0.8333, 0.1194], ["C", 0.0, 0.3333, 0.1194], ["Si", 0.1667, 0.6667, 0.1592], ["Si", 0.3333, 0.0, 0.1592], ["Si", 0.1667, 0.1667, 0.1592], ["Si", 0.3333, 0.5, 0.1592], ["Si", 0.5, 0.8333, 0.1592], ["Si", 0.5, 0.3333, 0.1592], ["Si", 0.6667, 0.6667, 0.1592], ["Si", 0.8333, 0.0, 0.1592], ["Si", 0.6667, 0.1667, 0.1592], ["Si", 0.8333, 0.5, 0.1592], ["Si", 0.0, 0.8333, 0.1592], ["Si", 0.0, 0.3333, 0.1592], ["C", 1.0, 0.5, 0.1724], ["C", 0.1667, 0.8333, 0.1724], ["C", 0.0, 0.0, 0.1724], ["C", 0.1667, 0.3333, 0.1724], ["C", 0.3333, 0.6667, 0.1724], ["C", 0.3333, 0.1667, 0.1724], ["C", 0.5, 0.5, 0.1724], ["C", 0.6667, 0.8333, 0.1724], ["C", 0.5, 1.0, 0.1724], ["C", 0.6667, 0.3333, 0.1724], ["C", 0.8333, 0.6667, 0.1724], ["C", 0.8333, 0.1667, 0.1724], ["Si", 1.0, 0.5, 0.2123], ["Si", 0.1667, 0.8333, 0.2123], ["Si", 0.0, 0.0, 0.2123], ["Si", 0.1667, 0.3333, 0.2123], ["Si", 0.3333, 0.6667, 0.2123], ["Si", 0.3333, 0.1667, 0.2123], ["Si", 0.5, 0.5, 0.2123], ["Si", 0.6667, 0.8333, 0.2123], ["Si", 0.5, 1.0, 0.2123], ["Si", 0.6667, 0.3333, 0.2123], ["Si", 0.8333, 0.6667, 0.2123], ["Si", 0.8333, 0.1667, 0.2123], ["C", 0.1667, 0.6667, 0.2256], ["C", 0.3333, 0.0, 0.2256], ["C", 0.1667, 0.1667, 0.2256], ["C", 0.3333, 0.5, 0.2256], ["C", 0.5, 0.8333, 0.2256], ["C", 0.5, 0.3333, 0.2256], ["C", 0.6667, 0.6667, 0.2256], ["C", 0.8333, 0.0, 0.2256], ["C", 0.6667, 0.1667, 0.2256], ["C", 0.8333, 0.5, 0.2256], ["C", 0.0, 0.8333, 0.2256], ["C", 0.0, 0.3333, 0.2256], ["H", 0.1667, 0.6667, 0.2482], ["H", 0.3333, 0.0, 0.2482], ["H", 0.1667, 0.1667, 0.2482], ["H", 0.3333, 0.5, 0.2482], ["H", 0.5, 0.8333, 0.2482], ["H", 0.5, 0.3333, 0.2482], ["H", 0.6667, 0.6667, 0.2482], ["H", 0.8333, 0.0, 0.2482], ["H", 0.6667, 0.1667, 0.2482], ["H", 0.8333, 0.5, 0.2482], ["H", 0.0, 0.8333, 0.2482], ["H", 0.0, 0.3333, 0.2482], ["N", 0.4008, 0.6962, 0.7149], ["O", 0.51, 0.1473, 0.8158], ["Nb", 0.2146, 0.2034, 0.7597], ["Nb", 0.3979, 0.5459, 0.6908], ["O", 0.4764, 0.8762, 0.823], ["Nb", 0.4154, 0.4912, 0.8775], ["O", 0.1525, 0.3314, 0.966], ["O", 0.5082, 0.5107, 0.9662], ["N", 0.7742, 0.087, 0.8044], ["N", 0.7919, 0.8181, 0.6613], ["O", 0.177, 0.4548, 0.6882], ["O", 0.5114, 0.9174, 0.7609], ["O", 0.1808, 0.0286, 0.6667], ["O", 0.8192, 0.1442, 0.612], ["Nb", 0.8458, 0.9892, 0.6415], ["O", 0.8461, 0.1775, 0.9657], ["O", 0.6889, 0.8309, 0.6116], ["N", 0.0144, 0.159, 0.6612], ["O", 0.4797, 0.6491, 0.6591], ["O", 0.2409, 0.3354, 0.8706], ["Nb", 0.7886, 0.6258, 0.6932], ["Ba", 0.962, 0.7897, 0.9245], ["O", 0.3198, 0.6637, 0.9656], ["Nb", 0.9856, 0.3018, 0.6798], ["Nb", 0.6608, 0.9951, 0.9353], ["O", 0.0231, 0.0627, 0.7768], ["N", 0.5483, 0.5006, 0.8491], ["O", 0.6829, 0.1756, 0.9251], ["Nb", 0.6042, 0.6008, 0.8124], ["O", 0.2126, 0.6656, 0.7666], ["Nb", 0.5184, 0.3667, 0.945], ["N", 0.3631, 0.2087, 0.9609], ["O", 0.3348, 0.6739, 0.6127], ["O", 0.4925, 0.9841, 0.9644], ["O", 0.6898, 0.3316, 0.6128], ["Nb", 0.6533, 0.1562, 0.6378], ["Nb", 0.2507, 0.5272, 0.7862], ["O", 0.7087, 0.0368, 0.6592], ["O", 0.8278, 0.6668, 0.9653], ["O", 0.1788, 0.7202, 0.9149], ["Nb", 0.8607, 0.5217, 0.6388], ["O", 0.5894, 0.5887, 0.7068], ["Nb", 0.5145, 0.2788, 0.7843], ["Ba", 0.6918, 0.8172, 0.7415], ["O", 0.8438, 0.3422, 0.6583], ["N", 0.6871, 0.5177, 0.6579], ["Nb", 0.6449, 0.6521, 0.6379], ["O", 0.965, 0.6483, 0.6678], ["Nb", 0.7106, 0.4952, 0.8783], ["O", 0.9225, 0.8097, 0.7127], ["O", 0.1435, 0.4531, 0.8164], ["O", 0.4855, 0.8665, 0.916], ["Nb", 0.8574, 0.3635, 0.9355], ["Nb", 0.4792, 0.8808, 0.8647], ["Nb", 0.5817, 0.0344, 0.7972], ["O", 0.7635, 0.3927, 0.8566], ["Nb", 0.2152, 0.2066, 0.643], ["N", 0.2629, 0.8924, 0.717], ["Ba", 0.2973, 0.8134, 0.6497], ["N", 0.5118, 0.4265, 0.9049], ["O", 0.1869, 0.8418, 0.965], ["N", 0.6383, 0.4775, 0.7903], ["O", 0.3234, 0.1727, 0.6139], ["O", 0.1788, 0.3173, 0.6141], ["O", 0.621, 0.1975, 0.7682], ["N", 0.4503, 0.6073, 0.7943], ["O", 0.5142, 0.0167, 0.6119], ["O", 0.3069, 0.2019, 0.7963], ["Ba", 0.9305, 0.2746, 0.8603], ["O", 0.6711, 0.347, 0.9657], ["O", 0.8318, 0.6855, 0.8749], ["O", 0.3606, 0.9531, 0.8711], ["O", 0.4254, 0.6748, 0.874], ["O", 0.7907, 0.4931, 0.7149], ["O", 0.6669, 0.8679, 0.9651], ["O", 0.8014, 0.4797, 0.9144], ["O", 0.3359, 0.3473, 0.668], ["O", 0.1584, 0.8352, 0.6125], ["O", 0.2073, 0.3747, 0.7587], ["O", 0.5245, 0.1405, 0.6634], ["Nb", 0.8946, 0.0023, 0.8078], ["Nb", 0.126, 0.9521, 0.7034], ["N", 0.0099, 0.0289, 0.9631], ["O", 0.8167, 0.6476, 0.6118], ["N", 0.9845, 0.3283, 0.9163], ["Nb", 0.3382, 0.7964, 0.7386], ["Ba", 0.6191, 0.22, 0.7137], ["Ba", 0.2797, 0.1219, 0.8497], ["O", 0.4202, 0.268, 0.7486], ["O", 0.8821, 0.2246, 0.7106], ["O", 0.6632, 0.0175, 0.869], ["N", 0.1572, 0.1081, 0.7245], ["Nb", 0.0087, 0.179, 0.9433], ["O", 0.9944, 0.0096, 0.6129], ["O", 0.982, 0.4872, 0.966], ["O", 0.5139, 0.5175, 0.6106], ["Nb", 0.3105, 0.7976, 0.9411], ["O", 0.99, 0.5146, 0.6118], ["O", 0.0009, 0.0638, 0.8392], ["O", 0.7698, 0.7969, 0.8045], ["O", 0.8346, 0.0244, 0.9197]]}, "structure_after_r2scan": {"lattice_angstrom": [[9.228, 5.328, 0.0], [-9.228, 5.328, 0.0], [0.0, 0.0, 47.438]], "sites_fractional": [["Si", 0.002, 0.5021, 0.5771], ["Si", 0.1642, 0.8303, 0.5792], ["Si", 0.9995, 0.9987, 0.578], ["Si", 0.1688, 0.3298, 0.5793], ["Si", 0.3318, 0.6651, 0.5793], ["Si", 0.3303, 0.1625, 0.5785], ["Si", 0.4981, 0.4991, 0.5764], ["Si", 0.6678, 0.8314, 0.5764], ["Si", 0.4994, 0.9981, 0.5766], ["Si", 0.6688, 0.3312, 0.5772], ["Si", 0.8314, 0.664, 0.5764], ["Si", 0.8315, 0.1616, 0.5776], ["C", 0.1668, 0.6661, 0.5643], ["C", 0.3324, 0.9983, 0.565], ["C", 0.166, 0.164, 0.5647], ["C", 0.3308, 0.4972, 0.5648], ["C", 0.5007, 0.832, 0.5648], ["C", 0.4997, 0.3304, 0.5656], ["C", 0.666, 0.6648, 0.5635], ["C", 0.8341, 0.9983, 0.564], ["C", 0.6671, 0.1652, 0.564], ["C", 0.833, 0.4983, 0.564], ["C", 0.998, 0.8319, 0.565], ["C", 0.0008, 0.3316, 0.5663], ["Si", 0.1668, 0.6667, 0.525], ["Si", 0.3328, 0.9995, 0.525], ["Si", 0.1666, 0.1662, 0.5249], ["Si", 0.332, 0.4992, 0.525], ["Si", 0.4998, 0.8329, 0.5248], ["Si", 0.4996, 0.3322, 0.525], ["Si", 0.6666, 0.6666, 0.5241], ["Si", 0.8336, 0.9997, 0.5245], ["Si", 0.6667, 0.1664, 0.5244], ["Si", 0.8333, 0.4998, 0.5243], ["Si", 0.9997, 0.8332, 0.5249], ["Si", 0.0007, 0.3332, 0.5253], ["C", 0.1667, 0.5, 0.5115], ["C", 0.3333, 0.8333, 0.5115], ["C", 0.1667, 1.0, 0.5115], ["C", 0.3333, 0.3333, 0.5115], ["C", 0.5, 0.6667, 0.5115], ["C", 0.5, 0.1667, 0.5115], ["C", 0.6667, 0.5, 0.5115], ["C", 0.8333, 0.8333, 0.5115], ["C", 0.6667, 1.0, 0.5115], ["C", 0.8333, 0.3333, 0.5115], ["C", 0.0, 0.6667, 0.5115], ["C", 0.0, 0.1667, 0.5115], ["Si", 0.1667, 0.5, 0.4715], ["Si", 0.3333, 0.8333, 0.4715], ["Si", 0.1667, 1.0, 0.4715], ["Si", 0.3333, 0.3333, 0.4715], ["Si", 0.5, 0.6667, 0.4715], ["Si", 0.5, 0.1667, 0.4715], ["Si", 0.6667, 0.5, 0.4715], ["Si", 0.8333, 0.8333, 0.4715], ["Si", 0.6667, 1.0, 0.4715], ["Si", 0.8333, 0.3333, 0.4715], ["Si", 0.0, 0.6667, 0.4715], ["Si", 0.0, 0.1667, 0.4715], ["C", 0.1667, 0.6667, 0.4582], ["C", 0.3333, 0.0, 0.4582], ["C", 0.1667, 0.1667, 0.4582], ["C", 0.3333, 0.5, 0.4582], ["C", 0.5, 0.8333, 0.4582], ["C", 0.5, 0.3333, 0.4582], ["C", 0.6667, 0.6667, 0.4582], ["C", 0.8333, 0.0, 0.4582], ["C", 0.6667, 0.1667, 0.4582], ["C", 0.8333, 0.5, 0.4582], ["C", 0.0, 0.8333, 0.4582], ["C", 0.0, 0.3333, 0.4582], ["Si", 0.1667, 0.6667, 0.4184], ["Si", 0.3333, 0.0, 0.4184], ["Si", 0.1667, 0.1667, 0.4184], ["Si", 0.3333, 0.5, 0.4184], ["Si", 0.5, 0.8333, 0.4184], ["Si", 0.5, 0.3333, 0.4184], ["Si", 0.6667, 0.6667, 0.4184], ["Si", 0.8333, 0.0, 0.4184], ["Si", 0.6667, 0.1667, 0.4184], ["Si", 0.8333, 0.5, 0.4184], ["Si", 0.0, 0.8333, 0.4184], ["Si", 0.0, 0.3333, 0.4184], ["C", 1.0, 0.5, 0.4053], ["C", 0.1667, 0.8333, 0.4053], ["C", 0.0, 0.0, 0.4053], ["C", 0.1667, 0.3333, 0.4053], ["C", 0.3333, 0.6667, 0.4053], ["C", 0.3333, 0.1667, 0.4053], ["C", 0.5, 0.5, 0.4053], ["C", 0.6667, 0.8333, 0.4053], ["C", 0.5, 1.0, 0.4053], ["C", 0.6667, 0.3333, 0.4053], ["C", 0.8333, 0.6667, 0.4053], ["C", 0.8333, 0.1667, 0.4053], ["Si", 1.0, 0.5, 0.3654], ["Si", 0.1667, 0.8333, 0.3654], ["Si", 0.0, 0.0, 0.3654], ["Si", 0.1667, 0.3333, 0.3654], ["Si", 0.3333, 0.6667, 0.3654], ["Si", 0.3333, 0.1667, 0.3654], ["Si", 0.5, 0.5, 0.3654], ["Si", 0.6667, 0.8333, 0.3654], ["Si", 0.5, 1.0, 0.3654], ["Si", 0.6667, 0.3333, 0.3654], ["Si", 0.8333, 0.6667, 0.3654], ["Si", 0.8333, 0.1667, 0.3654], ["C", 0.1667, 0.6667, 0.3521], ["C", 0.3333, 0.0, 0.3521], ["C", 0.1667, 0.1667, 0.3521], ["C", 0.3333, 0.5, 0.3521], ["C", 0.5, 0.8333, 0.3521], ["C", 0.5, 0.3333, 0.3521], ["C", 0.6667, 0.6667, 0.3521], ["C", 0.8333, 0.0, 0.3521], ["C", 0.6667, 0.1667, 0.3521], ["C", 0.8333, 0.5, 0.3521], ["C", 0.0, 0.8333, 0.3521], ["C", 0.0, 0.3333, 0.3521], ["H", 0.1667, 0.6667, 0.3295], ["H", 0.3333, 0.0, 0.3295], ["H", 0.1667, 0.1667, 0.3295], ["H", 0.3333, 0.5, 0.3295], ["H", 0.5, 0.8333, 0.3295], ["H", 0.5, 0.3333, 0.3295], ["H", 0.6667, 0.6667, 0.3295], ["H", 0.8333, 0.0, 0.3295], ["H", 0.6667, 0.1667, 0.3295], ["H", 0.8333, 0.5, 0.3295], ["H", 0.0, 0.8333, 0.3295], ["H", 0.0, 0.3333, 0.3295], ["Si", 0.9957, 0.4992, 0.0003], ["Si", 0.1676, 0.8359, 0.0002], ["Si", 0.0023, 0.0018, 0.9989], ["Si", 0.1655, 0.3331, 0.0006], ["Si", 0.3302, 0.6651, 0.0007], ["Si", 0.336, 0.1719, 0.9981], ["Si", 0.5019, 0.5049, 0.0011], ["Si", 0.6663, 0.8381, 0.9994], ["Si", 0.4971, 0.9976, 0.9994], ["Si", 0.6686, 0.3363, 0.0013], ["Si", 0.8316, 0.667, 0.9988], ["Si", 0.8351, 0.1677, 0.0017], ["C", 0.1645, 0.6667, 0.013], ["C", 0.3345, 0.0038, 0.0124], ["C", 0.1689, 0.1682, 0.0128], ["C", 0.3322, 0.5001, 0.013], ["C", 0.4976, 0.8326, 0.0132], ["C", 0.5014, 0.3363, 0.0135], ["C", 0.6671, 0.6718, 0.0129], ["C", 0.8347, 0.0012, 0.0132], ["C", 0.6657, 0.1656, 0.0125], ["C", 0.8328, 0.5016, 0.014], ["C", 0.0006, 0.8346, 0.0124], ["C", 0.0, 0.3346, 0.0138], ["Si", 0.1658, 0.6666, 0.053], ["Si", 0.3335, 0.0011, 0.0526], ["Si", 0.1673, 0.1665, 0.0527], ["Si", 0.3331, 0.4999, 0.0531], ["Si", 0.4995, 0.833, 0.053], ["Si", 0.5, 0.3336, 0.0531], ["Si", 0.6669, 0.6679, 0.0528], ["Si", 0.8338, 0.9998, 0.053], ["Si", 0.6662, 0.166, 0.053], ["Si", 0.8332, 0.5006, 0.0532], ["Si", 0.0001, 0.8336, 0.0525], ["Si", 0.9999, 0.3334, 0.0534], ["C", 0.1667, 0.5, 0.0662], ["C", 0.3333, 0.8333, 0.0662], ["C", 0.1667, 1.0, 0.0662], ["C", 0.3333, 0.3333, 0.0662], ["C", 0.5, 0.6667, 0.0662], ["C", 0.5, 0.1667, 0.0662], ["C", 0.6667, 0.5, 0.0662], ["C", 0.8333, 0.8333, 0.0662], ["C", 0.6667, 1.0, 0.0662], ["C", 0.8333, 0.3333, 0.0662], ["C", 0.0, 0.6667, 0.0662], ["C", 0.0, 0.1667, 0.0662], ["Si", 0.1667, 0.5, 0.1062], ["Si", 0.3333, 0.8333, 0.1062], ["Si", 0.1667, 1.0, 0.1062], ["Si", 0.3333, 0.3333, 0.1062], ["Si", 0.5, 0.6667, 0.1062], ["Si", 0.5, 0.1667, 0.1062], ["Si", 0.6667, 0.5, 0.1062], ["Si", 0.8333, 0.8333, 0.1062], ["Si", 0.6667, 1.0, 0.1062], ["Si", 0.8333, 0.3333, 0.1062], ["Si", 0.0, 0.6667, 0.1062], ["Si", 0.0, 0.1667, 0.1062], ["C", 0.1667, 0.6667, 0.1194], ["C", 0.3333, 0.0, 0.1194], ["C", 0.1667, 0.1667, 0.1194], ["C", 0.3333, 0.5, 0.1194], ["C", 0.5, 0.8333, 0.1194], ["C", 0.5, 0.3333, 0.1194], ["C", 0.6667, 0.6667, 0.1194], ["C", 0.8333, 0.0, 0.1194], ["C", 0.6667, 0.1667, 0.1194], ["C", 0.8333, 0.5, 0.1194], ["C", 0.0, 0.8333, 0.1194], ["C", 0.0, 0.3333, 0.1194], ["Si", 0.1667, 0.6667, 0.1592], ["Si", 0.3333, 0.0, 0.1592], ["Si", 0.1667, 0.1667, 0.1592], ["Si", 0.3333, 0.5, 0.1592], ["Si", 0.5, 0.8333, 0.1592], ["Si", 0.5, 0.3333, 0.1592], ["Si", 0.6667, 0.6667, 0.1592], ["Si", 0.8333, 0.0, 0.1592], ["Si", 0.6667, 0.1667, 0.1592], ["Si", 0.8333, 0.5, 0.1592], ["Si", 0.0, 0.8333, 0.1592], ["Si", 0.0, 0.3333, 0.1592], ["C", 1.0, 0.5, 0.1724], ["C", 0.1667, 0.8333, 0.1724], ["C", 0.0, 0.0, 0.1724], ["C", 0.1667, 0.3333, 0.1724], ["C", 0.3333, 0.6667, 0.1724], ["C", 0.3333, 0.1667, 0.1724], ["C", 0.5, 0.5, 0.1724], ["C", 0.6667, 0.8333, 0.1724], ["C", 0.5, 1.0, 0.1724], ["C", 0.6667, 0.3333, 0.1724], ["C", 0.8333, 0.6667, 0.1724], ["C", 0.8333, 0.1667, 0.1724], ["Si", 1.0, 0.5, 0.2123], ["Si", 0.1667, 0.8333, 0.2123], ["Si", 0.0, 0.0, 0.2123], ["Si", 0.1667, 0.3333, 0.2123], ["Si", 0.3333, 0.6667, 0.2123], ["Si", 0.3333, 0.1667, 0.2123], ["Si", 0.5, 0.5, 0.2123], ["Si", 0.6667, 0.8333, 0.2123], ["Si", 0.5, 1.0, 0.2123], ["Si", 0.6667, 0.3333, 0.2123], ["Si", 0.8333, 0.6667, 0.2123], ["Si", 0.8333, 0.1667, 0.2123], ["C", 0.1667, 0.6667, 0.2256], ["C", 0.3333, 0.0, 0.2256], ["C", 0.1667, 0.1667, 0.2256], ["C", 0.3333, 0.5, 0.2256], ["C", 0.5, 0.8333, 0.2256], ["C", 0.5, 0.3333, 0.2256], ["C", 0.6667, 0.6667, 0.2256], ["C", 0.8333, 0.0, 0.2256], ["C", 0.6667, 0.1667, 0.2256], ["C", 0.8333, 0.5, 0.2256], ["C", 0.0, 0.8333, 0.2256], ["C", 0.0, 0.3333, 0.2256], ["H", 0.1667, 0.6667, 0.2482], ["H", 0.3333, 0.0, 0.2482], ["H", 0.1667, 0.1667, 0.2482], ["H", 0.3333, 0.5, 0.2482], ["H", 0.5, 0.8333, 0.2482], ["H", 0.5, 0.3333, 0.2482], ["H", 0.6667, 0.6667, 0.2482], ["H", 0.8333, 0.0, 0.2482], ["H", 0.6667, 0.1667, 0.2482], ["H", 0.8333, 0.5, 0.2482], ["H", 0.0, 0.8333, 0.2482], ["H", 0.0, 0.3333, 0.2482], ["N", 0.377, 0.6556, 0.7173], ["O", 0.4894, 0.1095, 0.8161], ["Nb", 0.193, 0.1644, 0.7602], ["Nb", 0.384, 0.5199, 0.6889], ["O", 0.4584, 0.8397, 0.8245], ["Nb", 0.3949, 0.4582, 0.8795], ["O", 0.1467, 0.3252, 0.966], ["O", 0.5048, 0.5047, 0.9663], ["N", 0.7507, 0.0441, 0.804], ["N", 0.7854, 0.8099, 0.6611], ["O", 0.1654, 0.4475, 0.6851], ["O", 0.4796, 0.8721, 0.7623], ["O", 0.1695, 0.0118, 0.6665], ["O", 0.8139, 0.1393, 0.612], ["Nb", 0.8386, 0.9833, 0.6411], ["O", 0.8422, 0.1725, 0.9656], ["O", 0.6863, 0.8268, 0.6114], ["N", 0.0067, 0.1491, 0.6605], ["O", 0.4724, 0.6395, 0.6597], ["O", 0.2205, 0.2966, 0.8749], ["Nb", 0.7737, 0.6055, 0.6932], ["Ba", 0.9514, 0.7777, 0.9245], ["O", 0.3165, 0.6599, 0.9656], ["Nb", 0.9759, 0.2946, 0.6782], ["Nb", 0.6573, 0.989, 0.9355], ["O", 0.0027, 0.0212, 0.7781], ["N", 0.5207, 0.4597, 0.8501], ["O", 0.6786, 0.1679, 0.9248], ["Nb", 0.5786, 0.5593, 0.8137], ["O", 0.1848, 0.6241, 0.7675], ["Nb", 0.5143, 0.3572, 0.9464], ["N", 0.3586, 0.1992, 0.9616], ["O", 0.3338, 0.67, 0.6125], ["O", 0.4901, 0.9804, 0.9645], ["O", 0.6865, 0.3278, 0.6125], ["Nb", 0.6472, 0.1519, 0.6371], ["Nb", 0.222, 0.4849, 0.7868], ["O", 0.7044, 0.0332, 0.6591], ["O", 0.8242, 0.6604, 0.9655], ["O", 0.1769, 0.7225, 0.9153], ["Nb", 0.8573, 0.5191, 0.638], ["O", 0.5705, 0.561, 0.7062], ["Nb", 0.4941, 0.2391, 0.7843], ["Ba", 0.6388, 0.7462, 0.7472], ["O", 0.8361, 0.3366, 0.6574], ["N", 0.6794, 0.5075, 0.6567], ["Nb", 0.6415, 0.6476, 0.6376], ["O", 0.9575, 0.6386, 0.6681], ["Nb", 0.6958, 0.472, 0.8788], ["O", 0.906, 0.7848, 0.7126], ["O", 0.1175, 0.409, 0.8172], ["O", 0.4824, 0.8573, 0.9163], ["Nb", 0.8534, 0.3575, 0.9363], ["Nb", 0.465, 0.8494, 0.8669], ["Nb", 0.5564, 0.9916, 0.798], ["O", 0.7458, 0.3633, 0.8583], ["Nb", 0.2012, 0.1888, 0.6417], ["N", 0.2391, 0.8538, 0.7156], ["Ba", 0.2956, 0.8065, 0.6492], ["N", 0.5024, 0.4079, 0.9064], ["O", 0.1828, 0.8388, 0.9653], ["N", 0.6171, 0.4377, 0.7921], ["O", 0.3172, 0.1633, 0.6136], ["O", 0.1759, 0.3111, 0.6141], ["O", 0.5955, 0.1549, 0.7678], ["N", 0.4234, 0.5597, 0.7942], ["O", 0.5093, 0.0122, 0.6116], ["O", 0.2854, 0.1537, 0.7961], ["Ba", 0.9056, 0.2354, 0.8617], ["O", 0.6693, 0.3392, 0.9663], ["O", 0.8137, 0.6613, 0.8734], ["O", 0.3556, 0.9328, 0.8715], ["O", 0.4045, 0.6423, 0.8763], ["O", 0.7738, 0.4702, 0.7144], ["O", 0.6649, 0.8631, 0.9651], ["O", 0.7925, 0.4703, 0.915], ["O", 0.3219, 0.3299, 0.668], ["O", 0.1569, 0.8312, 0.6125], ["O", 0.1746, 0.3305, 0.76], ["O", 0.5198, 0.1335, 0.6633], ["Nb", 0.8724, 0.9614, 0.8085], ["Nb", 0.1084, 0.9204, 0.7019], ["N", 0.0047, 0.0232, 0.9629], ["O", 0.8148, 0.646, 0.6118], ["N", 0.9799, 0.3226, 0.917], ["Nb", 0.3083, 0.7548, 0.739], ["Ba", 0.6167, 0.1967, 0.7139], ["Ba", 0.2669, 0.0951, 0.8499], ["O", 0.4019, 0.2424, 0.7496], ["O", 0.8812, 0.2231, 0.71], ["O", 0.652, 0.9809, 0.869], ["N", 0.1408, 0.0721, 0.7252], ["Nb", 0.0049, 0.1728, 0.943], ["O", 0.9954, 0.0088, 0.6132], ["O", 0.9797, 0.4838, 0.9661], ["O", 0.5099, 0.5138, 0.6105], ["Nb", 0.3074, 0.7959, 0.9419], ["O", 0.9887, 0.5124, 0.6118], ["O", 0.9775, 0.0276, 0.84], ["O", 0.7417, 0.7551, 0.8051], ["O", 0.8307, 0.0209, 0.919]]}, "definitions": "The barrier for holes is the channel's valence edge less the insulator's, and that for electrons is the insulator's conduction edge less the channel's. By our own rule, the glass's valence edge passes over one filled level for every 20 anions, which in oxides usually puts it 0.2 to 0.7 eV under the highest, and with nitrogen can put it further. Its conduction edge passes over up to as many empty levels that are spread over fewer than ten atoms.", "run_times": ["r²SCAN and HSE06 on the channel's crystal (8 atoms): 8 s on 16 vCPUs (Intel Xeon).", "melt, quench and vibrations of the glass with PET-MAD, 6 runs (105 atoms): 2,653 to 2,904 s each on 4 vCPUs (AMD EPYC).", "r²SCAN relaxation of the glass in the DFT code, 6 runs (105 atoms): 193 to 1,558 s each on 16 vCPUs (AMD EPYC, Intel Xeon).", "levels of the glass in the DFT code, once with HSE06 and twice with dielectric-dependent PBE0, 6 runs (105 atoms): 345 to 548 s each on 16 vCPUs (AMD EPYC, Intel Xeon).", "melt and quench of the insulator on the channel with PET-MAD, 10 runs (269 atoms): 1,257 to 3,657 s each on 16 vCPUs (AMD EPYC).", "r²SCAN relaxation of the stack in the DFT code, 10 runs (365 atoms): 200 to 943 s each on 16 vCPUs (AMD EPYC, Intel Xeon)."]}